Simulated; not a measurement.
{"formula": "Sc5Pd4Ag", "space_group": "P4/mmm", "property": "pair of antisites", "of": {"defect": "Ag and Pd on each other's sites", "charge": 0}, "method": {"name": "r²SCAN supercell, relaxed in a fixed cell", "program": "dft", "known_error": "It wasn't checked against measurement; in our tests larger cells changed it by up to 0.52 eV, and may change it by more where the two atoms aren't neighbours or leave their sites."}, "notes": ["Two nearby atoms of unlike elements, from among Ag, Pd and Sc, were exchanged in a supercell of 80 atoms that repeats every 9.4 Å, and all atoms were relaxed in the fixed cell.", "An element's sites are numbered in the order in which the structure lists them."], "values": {"energy_to_exchange_two_nearby_atoms_eV": 0.11}, "structure": {"cell": {"a": 3.32, "c": 16.569}, "sites": [["Sc", "1a", 0, 0, 0], ["Sc", "2g", 0, 0, 0.1962], ["Sc", "2g", 0, 0, 0.392], ["Pd", "2h", 0.5, 0.5, 0.0979], ["Pd", "2h", 0.5, 0.5, 0.2949], ["Ag", "1d", 0.5, 0.5, 0.5]], "relaxed_in": "r²SCAN", "starting_structure": "a calculated one from the Alexandria database"}, "ground_state": {"method": "r²SCAN", "program": "dft", "energy_above_hull_meV_per_atom": 1, "magnetic_order": "none"}, "notes_on_the_results": {"notes": ["The cheapest pair is Ag–Pd1 (6.66 Å), whose exchange takes 0.11 eV.", "The mean distance to the atoms that were nearest to each site goes from 2.95 to 2.90 Å with Pd on Ag's site (8 Sc) and from 2.86 to 2.90 Å with Ag on Pd1's site (8 Sc).", "The final run's finer k-points raised the swap's energy by 0.10 eV, which is included. A learned potential (PET-OMat) gave DFT its first guesses, and found no other low minimum by pushing the atoms around this pair, leaving aside any in which it goes back. Also relaxed: Ag–Pd1 (7.44 Å), 0.01 eV higher; Ag–Pd2 (3.40 Å), 0.02 eV higher. Further pairs were relaxed only with that potential, which puts Ag–Sc3 (2.95 Å), Pd2–Sc3 (2.85 Å), Ag–Sc2 (5.55 Å) and 5 more higher, though it can misrank them."]}, "run_times": {"this_property": ["The learned potential PET-OMat, relaxations of a supercell with an antisite pair (80 atoms, 11 defect positions): 35 s on 16 vCPUs (Intel Xeon).", "r²SCAN relaxation in a fixed cell, 4 runs (80 atoms, 18 k-points, 4 steps): 61 s to 1.8 min each on 16 vCPUs (AMD EPYC), summing to 5.4 min.", "r²SCAN single point, 9 runs (80 atoms): from 2.0 min (18 k-points, spin-polarised) to 4.5 min (100 k-points) on 16 vCPUs (AMD EPYC), summing to 26 min.", "r²SCAN single point, 2 runs (10 atoms): 9 s (144 k-points) and 23 s (800 k-points) on 4 vCPUs (AMD EPYC).", "Together these used 8.5 vCPU-hours.", "Its runs, timed or not, include those on the perfect crystal."]}}